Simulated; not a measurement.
{"formula": "MgAu2Zn4", "space_group": "R-3m", "property": "Mössbauer parameters", "of": {"nucleus": "197Au"}, "method": {"name": "r²SCAN", "program": "dft", "known_error": "Those of linear gold(I) were 11 to 38% too small, and those of square-planar gold(III) up to 1.9 mm/s off, most of all where the measured one is near zero."}, "notes": ["Spin–orbit coupling is left out, which can move the gradients at and beside Au. In our tests it moved some heavy elements' by next to nothing, and Bi's in Bi₂Se₃ by over half.", "The line was fitted to shifts from −1.47 to +2.45 mm/s, so one outside that range may be further off."], "values": {"sites": {"Au": {"isomer_shift_mm_per_s": null, "quadrupole_splitting_mm_per_s": 1.0, "Vzz_1e21_V_per_m2": 9.47, "asymmetry": 0, "Vzz_axis": "along c (towards a neighbouring Zn)"}}}, "structure": {"cell": {"a": 4.414, "c": 20.626}, "sites": [["Mg", "3a", 0, 0, 0], ["Au", "6c", 0, 0, 0.2572], ["Zn", "6c", 0, 0, 0.1324], ["Zn", "6c", 0, 0, 0.3977]], "relaxed_in": "r²SCAN", "starting_structure": "a calculated one from the Alexandria database"}, "ground_state": {"method": "r²SCAN", "program": "dft", "energy_above_hull_meV_per_atom": 29, "magnetic_order": "none"}, "notes_on_the_results": {"notes": ["The parameters are for atoms at rest. Velocities are for the γ ray of 77.3 keV. The splitting has the sign of eQVzz, for the ground level's tabulated quadrupole moment Q of +547 mb (Stone, IAEA, INDC(NDS)-0833, 2021).", "At Au the isomer shift comes out as +4.18 mm/s.", "By Löwdin's projections in the DFT code, Au's d orbitals hold 9.77 electrons, and dxy + dx²−y² − (dxz + dyz)/2 − dz² is −0.01, with z along the axis of Vzz. These counts move charge from anions to cations, so they compare only between sites with like neighbours, and to about 0.03 electron. A positive imbalance makes Vzz more positive, but uneven p orbitals, which aren't counted, often outweigh it.", "The isomer shift is against a source in Pt, from the density at the nucleus by a straight line that is fitted to the measured shifts of 12 sites. It misses those by nearly a fifth of their range, so the shift isn't given as a value."]}, "run_times": {"this_property": ["r²SCAN single point with electric field gradients (7 atoms, 4,000 k-points): 1.8 min on 4 vCPUs (Intel Xeon).", "r²SCAN single point with electric field gradients on a coarser k-mesh as a check (7 atoms, 1,936 k-points): 38 s on 4 vCPUs (Intel Xeon).", "r²SCAN single point (7 atoms, 864 k-points): 19 s on 4 vCPUs (AMD EPYC).", "Together these used 11 vCPU-minutes."]}}